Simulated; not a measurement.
{"formula": "Mg3CdTe4", "space_group": "P-43m", "property": "point defect", "of": {"defect": "Te on Cd's site"}, "method": {"name": "HSE06 supercell at one k-point, with the atoms relaxed from where r²SCAN+rVV10 left them after a search in PBEsol, and corrected for its size, with r²SCAN+rVV10's changes of energy in a larger supercell of 96 atoms", "program": "VASP 6.6.1, with our DFT code for the band gap and the permittivities, and pydefect 0.10.1 for the correction", "known_error": "This sort of defect wasn't checked systematically, but donors' levels deeper than 0.1 eV were 0.3 eV from measured ones on average, and anion vacancies' 0.5 eV; those tests had no larger supercell and no relaxation in the hybrid."}, "notes": ["Charges from +4 to −2 were calculated, in a supercell of 48 atoms whose images lie 11.2 Å apart. There, at one mean-value k-point, away from Γ, VASP relaxed 24 defect structures with PBEsol, and then, with r²SCAN+rVV10, the best at each charge that the defect held. A relaxation stops, often at its first step in the second functional, once it is predicted to gain under 4 meV more in the first or 8 meV in the second, and that gain is counted. One that runs out of steps may have up to 50 meV left. The size correction (after Kumagai and Oba) uses a static permittivity of 7.9.", "The remaining notes are on the crystal's structure and ground state.", "The gap in r²SCAN+rVV10 is typically 20 to 30% too narrow, by our tests.", "With spin–orbit coupling a gap in r²SCAN+rVV10 is usually too narrow, so it needn't be nearer the real one than the gap without."], "caution": "Some of these results are doubtful; see the notes after them.", "values": {"host_band_gap_eV": 2.75, "stable_charges": [2, 1, 0, -2], "further_charges_may_be_stable": true, "transition_levels": [{"charges": "+2/+1", "above_valence_band_eV": 0.44, "below_conduction_band_eV": 2.32}, {"charges": "+1/0", "above_valence_band_eV": 0.77, "below_conduction_band_eV": 1.99}, {"charges": "0/-2", "above_valence_band_eV": 2.0, "below_conduction_band_eV": 0.76}]}, "structure": {"cell": {"a": 6.458}, "sites": [["Mg", "3c", 0, 0.5, 0.5], ["Cd", "1a", 0, 0, 0], ["Te", "4e", 0.253, 0.253, 0.253]], "relaxed_in": "r²SCAN+rVV10", "starting_structure": "an ordered model of a disordered alloy, made by putting other elements into a structure from the Materials Project or the Crystallography Open Database and relaxing it with the learned potential PET-OMat"}, "ground_state": {"method": "r²SCAN+rVV10", "program": "our DFT code", "energy_above_hull_meV_per_atom": 2, "magnetic_order": "none"}, "notes_on_the_results": {"notes": ["VASP then relaxed the perfect cell and seven of the defect's structures in HSE06, on the same lattice but without dispersion forces. The perfect cell's atoms hardly moved. The valence-band top is the perfect cell's highest level, moved by r²SCAN's step from its k-point to the true top, and the gap of 2.8 eV is HSE06's by our DFT code. These values leave out spin–orbit coupling, which narrows the ground state's gap by 0.26 eV.", "With r²SCAN+rVV10, VASP also relaxed the states that are stable or nearly so in a larger supercell, of 96 atoms whose images lie 15.8 Å apart, and corrected them likewise. That changed their energies by −0.04 eV at +2, −0.06 eV at +1, −0.04 eV at 0, 0.00 eV at −1 and +0.03 eV at −2. HSE06 wasn't run in that cell, and its energies at those charges are given the same changes.", "As the Fermi level rises through the gap, the defect's charge goes from +2 to +1, then 0, then −2. (+2/+1) lies 0.44 eV above the valence-band top and 2.32 eV below the conduction-band bottom. (+1/0) lies 0.77 eV above the valence-band top and 1.99 eV below the conduction-band bottom. (0/−2) lies 2.00 eV above the valence-band top and 0.76 eV below the conduction-band bottom. It takes more than one electron at once, but there the charge −1 lies 0.04 eV higher, so near that a negative U isn't shown.", "Counting from the valence-band top, the study from r²SCAN+rVV10's energies, in the same gap, has (+2/+1) at 0.39 eV; (+1/0) at 0.82 eV; (0/−1) at 1.94 eV; (−1/−2) at 1.97 eV.", "At a charge of +2, it has 4 Te at 2.93 Å, where Cd had 4 Te at 2.83 Å. At a charge of +1, with one unpaired electron and 88% of the atoms' spin on two Te, it has 4 Te at 2.91 to 3.35 Å, where Cd had 4 Te at 2.83 Å, and lies 0.6 Å off the site. At a charge of 0, it has 3 Te at 2.90 to 2.93 Å, where Cd had 4 Te at 2.83 Å (of which 1 Te is now 3.77 Å away), and lies 1.0 Å off the site. At a charge of −2, it has 2 Te at 2.84 to 3.18 Å and 2 Mg at 2.89 Å, where Cd had 4 Te at 2.83 Å (of which 2 Te are now 3.94 Å away), and lies 1.8 Å off the site, and one Te atom has moved 1.3 Å away from the defect's site.", "The defect's own relaxation in HSE06 gained 0.10 eV at +4, 0.04 eV at +3, 0.02 eV at +2, 0.01 eV at +1, 0.02 eV at 0, 0.01 eV at −1 and 0.01 eV at −2.", "The following capture's numbers are only for information, and aren't settled, since one of its two states isn't counted as stable. At a charge of −2 the defect can capture a hole from the valence-band top, which frees 1.96 eV. The atoms then move, by 11.8 amu^½ Å in mass-weighted distance, and give 0.59 eV to phonons, so the emission peaks at 1.36 eV. Of that relaxation, 0.10 eV is the correction for the cell's size, mostly for the ions' polarisation beyond it. The motion and its forces are only those within the cell. By the forces that set off that motion, the phonons' mean energy is 15 meV, and so the Huang–Rhys factor is 40. That makes the band 0.22 eV wide at half its height in the cold, and 0.42 eV at 300 K. The two states' parabolas cross 0.78 eV up, which is the classical barrier to capture without light. Any error in HSE06's gap passes into these energies. This capture is at the level (−1/−2), 1.96 eV above the valence-band top and 0.80 eV below the conduction-band bottom. That isn't among the levels above, since the state at a charge of −1 misses being stable by 0.04 eV where it comes nearest. In that state, with one unpaired electron and 59% of the atoms' spin on one Te, it has 3 Te at 2.83 to 3.32 Å and 1 Mg at 3.06 Å, where Cd had 4 Te at 2.83 Å (of which 1 Te is now 3.84 Å away), and lies 1.3 Å off the site, and one Te atom has moved 0.9 Å away from the defect's site.", "Places off the site weren't searched at a charge of +4, and so small an ion may lie lower at one. Only the nearest neighbours are listed, so longer bonds may be left out.", "HSE06 often makes so wide a gap too narrow, by a few tenths of an eV or, in the widest, by over 2 eV, so levels may lie further from one edge or both than is given, and one just inside the true gap may be missed."]}, "run_times": {"this_property": ["Our DFT code, r²SCAN single point, 2 runs (8 atoms): 12 s (32 k-points) and 12 s (128 k-points) on 4 vCPUs (Intel Xeon).", "Our DFT code, r²SCAN single point with band energies, 3 runs (8 atoms): from 7 s (5×5×5 k-mesh, bands at 4 k-points) to 13 s (32 k-points, bands at 19 k-points) on 4 vCPUs (Intel Xeon), summing to 28 s.", "Our DFT code, HSE06 single point (8 atoms, 32 k-points): 16 s on 16 vCPUs (AMD EPYC).", "Our DFT code, r²SCAN DFPT Γ-point phonons, permittivity and Born charges with their ground state (8 atoms, 54 k-points, further k-points of its own for the field's response): 99 s on 4 vCPUs (Intel Xeon 6975P-C).", "pydefect, finite-size charge corrections, 37 runs: 2 to 4 s each on 4 vCPUs, summing to 96 s.", "Its runs, timed or not, include those on the perfect crystal, and the semilocal search for the defect's structures."]}}